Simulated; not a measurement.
{"formula": "ZrPd4Sb", "space_group": "Cmmm", "property": "Bader charges", "method": {"name": "r²SCAN, with Bader's analysis of the density", "program": "our DFT code", "known_error": "In our tests on over 100 crystals, our DFT code's and VASP's mean charges of an element differed by 0.01 e in the median, and by about 0.3 e at most, in perchlorates, where our DFT code's match a calculation with all the electrons."}, "notes": ["Sites are numbered by element in the order of the structure's list, and are given only where an element's atoms differ by 0.05 e or more.", "A Bader charge is not an oxidation state: in a salt it's usually smaller, and in an alloy it also counts how the atoms share the space.", "Our own script averages the atoms' charges, and gives any maximum of the density on a bond between two like atoms of a non-metal or metalloid to those atoms.", "Electrons between the atoms, as in an electride, count as an atom's unless the density has a maximum there.", "The values leave out spin–orbit coupling."], "values": {"mean_charges_e": {"Zr": 1.74, "Pd": -0.52, "Sb": 0.35}, "charges_of_unlike_sites_e": {"Pd1": -0.58, "Pd2": -0.46}, "mean_basin_volumes_Å3": {"Zr": 12.9, "Pd": 17.3, "Sb": 18.4}}, "structure": {"cell": {"a": 4.823, "b": 8.677, "c": 4.815}, "sites": [["Zr", "2a", 0, 0, 0], ["Pd", "4i", 0, 0.3364, 0], ["Pd", "4j", 0, 0.1642, 0.5], ["Sb", "2c", 0.5, 0, 0.5]], "relaxed_in": "r²SCAN", "starting_structure": "a calculated one from the Alexandria database"}, "ground_state": {"method": "r²SCAN", "program": "our DFT code", "energy_above_hull_meV_per_atom": 56, "magnetic_order": "none"}, "run_times": {"this_property": ["Our DFT code, r²SCAN single point with Bader charges (6 atoms, 800 k-points): 24 s on 4 vCPUs (Intel Xeon)."]}}